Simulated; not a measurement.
{"formula": "MgMnS2", "space_group": "R3m", "property": "effective masses", "method": {"name": "r²SCAN without spin–orbit coupling or phonons, as the bare bands' conductivity masses, averaged over each edge's carriers at 300 K", "program": "The DFT code and BoltzTraP2 26.3.1", "known_error": "We have no test on magnets, whose masses depend strongly on the functional."}, "notes": ["A carrier's mass is the harmonic mean over directions.", "The distance to the next band is the least at one k-point, among the states within 0.1 eV of the edge.", "The masses are averaged over magnetic domains.", "The moments are held in their order, which a real crystal may have lost at 300 K. Another order, even of nearly the same energy, can halve or double a heavy mass.", "The magnetic cell is 4 times as large as the crystal's primitive cell. That folds the bands, so the next band can be the same one, brought from another wavevector.", "The remaining notes are on the crystal's structure and ground state.", "r²SCAN can choose the wrong magnetic order, or give one to a crystal that really has none."], "caution": "The crystal's structure or ground state is in some doubt; see the notes after the results.", "structure": {"cell": {"a": 3.968, "c": 19.458}, "sites": [["Mg", "3a", 0, 0, 0], ["Mn", "3a", 0, 0, 0.5], ["S", "3a", 0, 0, 0.3757], ["S", "3a", 0, 0, 0.8737]], "relaxed_in": "r²SCAN", "starting_structure": "a calculated one from the Alexandria database"}, "values": {"electron_mass_mₑ": 1.5, "electron_masses_by_direction_mₑ": {"in the ab plane": 1.5, "along c": 1.5}, "electron_density_of_states_mass_mₑ": 1.4, "effective_density_of_conduction_states_at_300_K_per_cm3": 4.1e+19, "distance_to_the_next_conduction_band_of_its_spin_eV": 0.36, "hole_mass_mₑ": 1.8, "hole_masses_by_direction_mₑ": {"in the ab plane": 2.3, "along c": 1.3}, "hole_density_of_states_mass_mₑ": 2.9, "effective_density_of_valence_states_at_300_K_per_cm3": 1.3e+20, "distance_to_the_next_valence_band_of_its_spin_eV": 0.13}, "ground_state": {"method": "r²SCAN", "program": "dft", "energy_above_hull_meV_per_atom": 27, "magnetic_order": "antiferromagnetic"}, "notes_on_the_results": {"notes": ["The remaining notes are on the crystal's structure and ground state.", "A non-collinear magnetic order, of which none was calculated, is likely to be lower.", "In its magnetic order, a distortion shifts atoms by up to 0.02 Å, which is averaged out in the structure that is given.", "Without a U, the gap in r²SCAN of a compound with moments on an open d shell can be several times too narrow."]}, "run_times": {"this_property": ["r²SCAN single point with band energies, 5 runs (16 atoms, 128 k-points, spin-polarised): from 33 s (bands at 52 k-points) to 93 s (bands at 320 k-points) on 16 vCPUs (AMD EPYC), summing to 5.6 min.", "BoltzTraP2, band interpolation and Boltzmann transport (16 atoms, 16 bands, 565 irreducible k-points): 7 s on 4 vCPUs (AMD EPYC).", "Together these used 90 vCPU-minutes."]}}